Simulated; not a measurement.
{"formula": "Li3Y3PaS8", "space_group": "R-3m", "property": "electric field gradients and quadrupole couplings", "method": {"name": "r²SCAN", "program": "dft", "known_error": "In our tests on 74 crystals, none a known magnet or with a U, 83 quadrupole couplings lay typically 10% from the measured ones, but small ones can be far off, and in four salts with nearly degenerate d orbitals Fe's Mössbauer splittings were mostly 1.6 to 3 times too large."}, "notes": ["The gradients are for atoms at rest. Vzz is the tensor's principal value of largest size. A coupling is the size of eQVzz/h, for the isotope's tabulated quadrupole moment Q (Stone, IAEA, INDC(NDS)-0833, 2021). A site's number counts its element's sites in the structure's order.", "Spin–orbit coupling is left out, which can move the gradients at and beside Pa. In our tests it moved some heavy elements' by next to nothing, and Bi's in Bi₂Se₃ by over half.", "The gradients are those of the magnetic state, whose order, uneven filling of the orbitals or slight distortion can give a site a gradient or an asymmetry that the structure's symmetry forbids. Where it makes a site's atoms differ, the largest is given. An NQR line leaves out the hyperfine field of that order, which would split it.", "The remaining notes are on the crystal's structure and ground state.", "Few compounds of Pa have been made, so a missing competing phase is likelier than usual.", "A partly filled 5f shell has several states in r²SCAN, and a calculation can end in one that is up to 0.1 eV per atom above the lowest, with another gap and another ranking of the magnetic orders.", "r²SCAN puts the filled 5f levels of protactinium too high and the empty ones too low, so the real gap may be much wider than r²SCAN's.", "The ground state's two gaps alone don't show whether spin–orbit coupling has inverted the bands.", "With spin–orbit coupling a gap in r²SCAN is usually too narrow, unless the bands are inverted, so it needn't be nearer the real one than the gap without.", "r²SCAN can choose the wrong magnetic order, or give one to a crystal that really has none."], "caution": "The crystal's structure or ground state is in some doubt; see the notes after the results.", "values": {"sites": {"Li": {"Vzz_1e21_V_per_m2": 0.025, "asymmetry": 0.21, "Vzz_axis": "at 53° to its shortest bond (to S)", "isotope": "7Li", "quadrupole_coupling_size_MHz": 0.024, "highest_NQR_line_MHz": 0.012}, "Y": {"Vzz_1e21_V_per_m2": 1.93, "asymmetry": 0.29}, "Pa": {"Vzz_1e21_V_per_m2": null}, "S1": {"Vzz_1e21_V_per_m2": -0.4, "asymmetry": 0.0, "isotope": "33S", "quadrupole_coupling_size_MHz": 0.669, "highest_NQR_line_MHz": 0.335}, "S2": {"Vzz_1e21_V_per_m2": -2.83, "asymmetry": 0.17, "isotope": "33S", "quadrupole_coupling_size_MHz": 4.75, "highest_NQR_line_MHz": 2.39}}}, "structure": {"cell": {"a": 7.916, "c": 18.486}, "sites": [["Li", "9d", 0.5, 0, 0.5], ["Y", "9e", 0.5, 0, 0], ["Pa", "3a", 0, 0, 0], ["S", "6c", 0, 0, 0.2508], ["S", "18h", 0.1651, 0.8349, 0.0816]], "relaxed_in": "r²SCAN", "starting_structure": "a calculated one from the Alexandria database"}, "ground_state": {"method": "r²SCAN", "program": "dft", "energy_above_hull_meV_per_atom": 30, "magnetic_order": "ferromagnetic", "kind_of_order_is_decided_in_this_method": false}, "notes_on_the_results": {"notes": ["In 10²¹ V/m², Vzz comes out as +12.3 (asymmetry 0.00) at Pa. That isn't given as a value, since the f shell may be partly filled, and this calculation can't be relied on for which of its orbitals are filled.", "The remaining notes are on the crystal's structure and ground state.", "The ground state's moments on protactinium are the spins alone, without the orbital moments that spin–orbit coupling brings. The real moments on protactinium, and their order, may be quite different, or they may vanish.", "The magnetic order is undecided, since the lowest states are too close to rank with confidence. The spins lie 7.7 Å or more apart and hardly couple, so they would be paramagnetic at all but the lowest temperatures.", "The gap depends on the order: in r²SCAN and on the same k-points, another state, with opposed spins and no net moment, has a gap that is 0.07 eV wider."]}, "run_times": {"this_property": ["r²SCAN single point with electric field gradients (15 atoms, 128 k-points, spin-polarised): 14 s on 16 vCPUs (Intel Xeon)."]}}